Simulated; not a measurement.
{"formula": "Pt2Zn11", "space_group": "I-43m", "property": "optical response and colour of a metal", "method": {"name": "r²SCAN", "program": "dft", "known_error": "In our tests on 21 metals, its reflectance near 633 nm missed the measured one by 4 percentage points in the median, but by 19 to 28 in copper, TiN and AuAl₂, and in an earlier test by 38 in VN."}, "notes": ["The spectrum is that of independent particles, without local fields or spin–orbit coupling. The free electrons' damping isn't calculated, but taken as 0.1 eV. The transitions between bands are smeared by 0.1 eV, and their lifetimes, which would smooth peaks and dips, are left out.", "A reflectance is a flat surface's at normal incidence, and the colour is that of its mirror reflection in daylight. They and ε are means over polarisations. The film is free-standing and has that mean ε, and the sunlight is AM1.5G. The sphere is far smaller than the wavelength, and a value for a range is a mean over photon energy.", "The lowest plasmon is taken as the first energy at which ε₁ rises through zero with an ε₂ under 2, or under 5 if that zero is sharp. The strongest peak of energy loss can lie far higher. Over 8 eV ε₁ often grazes zero, so the plasmon can be many eV wide, and another zero could have counted. Its energy hasn't been tested against measurement."], "values": {"unscreened_plasma_energy_of_free_electrons_eV": 4.7, "lowest_plasmon_eV": 13.98, "interband_onset_eV": null, "reflectance_percent": {"450 nm": 67, "550 nm": 65, "633 nm": 67, "650 nm": 67}, "permittivity_at_633_nm": {"ε1": -5.2, "ε2": 41}, "interband_ε2": {"0.5 eV": 16, "0.75 eV": 23, "1 eV": 33, "1.25 eV": 34, "1.5 eV": 39, "2 eV": 39, "3 eV": 19, "5 eV": 6.2}, "plasmonic_quality_−ε1/ε2_at_633_nm": 0.13, "colour_CIELAB": {"L*": 85, "a*": 1, "b*": -1, "C*": 2}, "sunlight_absorbed_by_an_opaque_piece_percent": 36, "daylight_through_a_10_nm_film_percent": 11, "absorption_of_a_small_sphere_in_water_um2_per_um3": {"400 to 700 nm": 8.9, "700 to 1350 nm": 2.9}, "mean_interband_ε2_from_800_to_2500_nm": 30}, "structure": {"cell": {"a": 9.03}, "sites": [["Pt", "8c", 0.1734, 0.1734, 0.1734], ["Zn", "8c", 0.3909, 0.3909, 0.3909], ["Zn", "12e", 0.3575, 0, 0], ["Zn", "24g", 0.1871, 0.1871, 0.4624]], "relaxed_in": "r²SCAN", "starting_structure": "a calculated one from the Alexandria database"}, "ground_state": {"method": "r²SCAN", "program": "dft", "energy_above_hull_meV_per_atom": 0, "magnetic_order": "none"}, "notes_on_the_results": {"notes": ["The mean ε₁ first rises through zero at 0.69 eV, but with an ε₂ of 26 that is too damped to count as a plasmon. The lowest zero that is sharp, or has little loss, is the plasmon at 13.98 eV.", "Up to 8 eV, the mean ε₂ of the transitions between bands has a local peak of 49 at 1.8 eV. It is already over 1 at 0.3 eV, the lowest energy that is looked at, so no onset is given. A clear window, in which it stays under 1 just above the plasmon, is looked for only where the plasmon lies under 5 eV.", "The absorption of a small sphere of it in water has no strong, clear peak between 0.5 and 5 eV, but rises to 86 μm² per μm³ by 5 eV. The sphere's plasmon needs ε₁ near −3.5 and a small ε₂."]}, "run_times": {"this_property": ["r²SCAN single point with independent-particle optics (26 atoms, 6×6×6 k-mesh, 305 bands, k·p interpolation between the k-points): 4.2 min on 4 vCPUs (Intel Xeon)."]}}